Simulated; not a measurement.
{"formula": "K2Tl2MnCl6", "space_group": "C2/m", "property": "altermagnetism and spin splitting", "method": {"name": "r²SCAN+U+rVV10 (U = 1.7 eV on Mn)", "program": "dft", "known_error": "Its classing of a given order agreed with a second analysis for all 137 antiferromagnets in our tests, so it is as sure as the calculated order and structure."}, "notes": ["These values belong to the calculated collinear order, which may well not be the real one, and another order would have others.", "The values leave out spin–orbit coupling.", "The remaining notes are on the crystal's structure and ground state.", "In our tests on five chlorides and bromides, the gap in r²SCAN with a U was up to 1.5 eV too narrow.", "With spin–orbit coupling a gap in r²SCAN+U+rVV10 is usually too narrow, so it needn't be nearer the real one than the gap without.", "r²SCAN+U+rVV10 can choose the wrong magnetic order, or give one to a crystal that really has none."], "caution": "The crystal's structure or ground state is in some doubt; see the notes after the results.", "structure": {"cell": {"a": 7.661, "b": 12.405, "c": 7.403, "beta": 108.84}, "sites": [["K", "4g", 0, 0.342, 0], ["Tl", "4h", 0, 0.1841, 0.5], ["Mn", "2a", 0, 0, 0], ["Cl", "4i", 0.1957, 0, 0.7721], ["Cl", "8j", 0.2107, 0.1443, 0.2071]], "relaxed_in": "r²SCAN+U+rVV10 (U = 1.7 eV on Mn)", "starting_structure": "a calculated one from the Alexandria database"}, "values": {"is_altermagnet": false, "largest_spin_moment_within_a_sphere_μB": 4.52}, "ground_state": {"method": "r²SCAN+U+rVV10", "program": "dft", "energy_above_hull_meV_per_atom": 53, "magnetic_order": "antiferromagnetic", "kind_of_order_is_decided_in_this_method": false}, "notes_on_the_results": {"notes": ["In the calculated order, spins are parallel out to 7.29 Å, and opposed in all of the Mn–Mn pairs at 7.40 Å and in none at 7.66 Å. The real crystal's pattern can be another.", "It isn't an altermagnet, since a translation takes one spin's atoms to the other's, which makes the two spins' bands the same at every k-point. None of the orders that were searched is one.", "The remaining notes are on the crystal's structure and ground state.", "The magnetic order is undecided, since the lowest states are too close to rank with confidence. The spins lie 7.3 Å or more apart and hardly couple, so they would be paramagnetic at all but the lowest temperatures.", "The gap depends on the order: in r²SCAN+U+rVV10 and on the same k-points, another state, with a net moment of 5.0 μB per formula unit, has a gap that is 0.14 eV narrower."]}}